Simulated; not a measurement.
{"formula": "LaRhPtP2", "space_group": "P4/nmm", "property": "electric field gradients and quadrupole couplings", "method": {"name": "r²SCAN", "program": "dft", "known_error": "In our tests on 74 crystals, none a known magnet or with a U, 83 quadrupole couplings lay typically 10% from the measured ones, but small ones can be far off, and in four salts with nearly degenerate d orbitals Fe's Mössbauer splittings were mostly 1.6 to 3 times too large."}, "notes": ["The gradients are for atoms at rest. Vzz is the tensor's principal value of largest size. A coupling is the size of eQVzz/h, for the isotope's tabulated quadrupole moment Q (Stone, IAEA, INDC(NDS)-0833, 2021). A site's number counts its element's sites in the structure's order.", "Spin–orbit coupling is left out, which can move the gradients at and beside Pt. In our tests it moved some heavy elements' by next to nothing, and Bi's in Bi₂Se₃ by over half.", "The gradients are those of the magnetic state, whose order, uneven filling of the orbitals or slight distortion can give a site a gradient or an asymmetry that the structure's symmetry forbids. Where it makes a site's atoms differ, the largest is given. An NQR line leaves out the hyperfine field of that order, which would split it.", "The remaining notes are on the crystal's structure and ground state.", "The magnetic orders were compared without spin–orbit coupling, which is strong on Rh, and can change which is lowest.", "r²SCAN can give a metal moments that are too large, or that the real one lacks, and can choose the wrong order."], "caution": "Some of these results are doubtful; see the notes after them.", "structure": {"origin_choice": 2, "cell": {"a": 4.262, "c": 9.66}, "sites": [["La", "2c", 0.25, 0.25, 0.2512], ["Rh", "2a", 0.75, 0.25, 0], ["Pt", "2c", 0.25, 0.25, 0.6155], ["P", "2b", 0.75, 0.25, 0.5], ["P", "2c", 0.25, 0.25, 0.8707]], "relaxed_in": "r²SCAN", "starting_structure": "a calculated one from the Open Quantum Materials Database"}, "values": {"sites": {"La": {"Vzz_1e21_V_per_m2": -0.29, "asymmetry": 0.0, "Vzz_axis": "along c (towards a neighbouring Pt)", "isotope": "139La", "quadrupole_coupling_size_MHz": 1.44, "highest_NQR_line_MHz": 0.308}, "Rh": {"Vzz_1e21_V_per_m2": -7.52, "asymmetry": 0.0}, "Pt": {"Vzz_1e21_V_per_m2": null}, "P1": {"Vzz_1e21_V_per_m2": -2.89, "asymmetry": 0.0}, "P2": {"Vzz_1e21_V_per_m2": 1.26, "asymmetry": 0.0}}}, "ground_state": {"method": "r²SCAN", "program": "dft", "energy_above_hull_meV_per_atom": 71, "magnetic_order": "antiferromagnetic", "kind_of_order_is_decided_in_this_method": false}, "notes_on_the_results": {"notes": ["In 10²¹ V/m², Vzz comes out as −2.36 (asymmetry 0.00) at Pt. That isn't given as a value, since it's what is left of large parts that cancel, on which our codes have disagreed.", "At Rh, P1 and P2, a coarser mesh of k-points may change the gradient by up to a quarter, or by 0.04 × 10²¹ V/m² where it is small.", "The remaining notes are on the crystal's structure and ground state.", "The magnetic order is undecided, since the lowest states are too close to rank with confidence."]}, "run_times": {"this_property": ["r²SCAN single point with electric field gradients, 2 runs (20 atoms, spin-polarised): 26 s (256 k-points) and 45 s (576 k-points) on 16 vCPUs (AMD EPYC)."]}}